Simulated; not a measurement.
{"formula": "Fr2PdH6", "space_group": "Fm-3m", "property": "electric field gradients and quadrupole couplings", "method": {"name": "r²SCAN", "program": "dft", "known_error": "In our tests on 74 crystals, 83 quadrupole couplings of various elements lay typically 10% from the measured ones, and within 25% four times in five, though small ones can be far off."}, "notes": ["The gradients are for atoms at rest. Vzz is the tensor's principal value of largest size. A coupling is the size of eQVzz/h, for the isotope's tabulated quadrupole moment Q (Stone, IAEA, INDC(NDS)-0833, 2021).", "Our tests had no ²H.", "The values leave out spin–orbit coupling.", "The remaining notes are on the crystal's structure and ground state.", "Nearly all the compounds of Fr from which the hull is built are copies of like elements' compounds, so a missing competing phase is likelier than usual.", "The gap in r²SCAN is typically 20 to 30% too narrow, by our tests."], "structure": {"cell": {"a": 9.179}, "sites": [["Fr", "8c", 0.25, 0.25, 0.25], ["Pd", "4a", 0, 0, 0], ["H", "24e", 0.1776, 0, 0]], "relaxed_in": "r²SCAN", "starting_structure": "a guess, made by putting other elements into another crystal's structure, with its cell estimated from like compounds, by learned potentials and a fit to DFT's volumes"}, "values": {"sites": {"Fr": {"Vzz_1e21_V_per_m2": 0.0}, "Pd": {"Vzz_1e21_V_per_m2": 0.0}, "H": {"Vzz_1e21_V_per_m2": 1.09, "asymmetry": 0.0, "Vzz_axis": "along ⟨100⟩ (towards a neighbouring Pd)", "isotope": "2H", "quadrupole_coupling_size_MHz": 0.076, "highest_NQR_line_MHz": 0.057}}}, "ground_state": {"method": "r²SCAN", "program": "dft", "energy_above_hull_meV_per_atom": 0, "magnetic_order": "none"}, "notes_on_the_results": {"notes": ["Among the atoms of H, Vzz lies along 3 different directions."]}, "run_times": {"this_property": ["r²SCAN single point with electric field gradients (9 atoms, 6×6×6 k-mesh): 8 s on 4 vCPUs (Intel Xeon)."]}}